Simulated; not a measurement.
{"formula": "Ba5As3", "space_group": "P6_3/mcm", "property": "vacancy", "of": {"defect": "As vacancy", "charge": 0}, "method": {"name": "r²SCAN+rVV10 supercell, relaxed in a fixed cell", "program": "dft", "known_error": "In 25 pure metals the vacancy's energy was 0.3 eV from the measured one on average and up to 1.1 eV off, and five vacancies other than O's in compounds with a gap were 0.2 to 1.1 eV too low; no alloy or metallic compound was checked, and of magnetic compounds only two oxides, whose O vacancies were 0.3 and 0.9 eV too high."}, "notes": ["Only the neutral defect was calculated, though in a crystal with a gap a charged one may cost less.", "The remaining notes are on the crystal's structure and ground state.", "r²SCAN+rVV10 can choose the wrong magnetic order, or give one to a crystal that really has none."], "caution": "The crystal's structure or ground state is in some doubt; see the notes after the results.", "values": {"formation_energy_with_its_atom_put_in_its_element_eV": null, "element_as": null, "change_of_net_moment_muB": null}, "structure": {"cell": {"a": 9.472, "c": 7.598}, "sites": [["Ba", "4d", "1/3", "2/3", 0], ["Ba", "6g", 0.2574, 0, 0.25], ["As", "6g", 0.6079, 0, 0.25]], "relaxed_in": "r²SCAN+rVV10", "starting_structure": "a calculated one from the Materials Project"}, "ground_state": {"method": "r²SCAN+rVV10", "program": "dft", "energy_above_hull_meV_per_atom": 0, "magnetic_order": "ferromagnetic", "kind_of_order_is_decided_in_this_method": false}, "notes_on_the_results": {"notes": ["Its energy isn't settled. Of the 48 atoms over 5.3 Å away, it moves 1 by more than the 0.5 Å that is allowed. The largest such move is Ba's 0.52 Å, so the supercell may be too small for it, or the crystal unstable. The crystal itself has a lower form, into which the defect lets it relax. With the atom put back, the supercell of 64 atoms relaxes to 4 meV per atom under the crystal, or 0.25 eV in all. There Ba has moved furthest, by 0.45 Å, and to within 0.1 Å the space group is C2/m. In a supercell of 64 atoms that repeats every 12.1 Å, the calculation gave 3.58 eV for the vacancy, against grey As (space group R-3m). That is after 0.33 eV was taken off, by an estimate, for electrons or holes that crowd the bands. The vacancy is set against the supercell relaxed without it, which lies 0.25 eV under the undistorted crystal. The cell's net moment changed by −0.92 μB. A lone vacancy's energy in this crystal may be very different, so nothing here counts as a value. A learned potential (PET-OMat) gave DFT its first guess.", "The remaining notes are on the crystal's structure and ground state.", "The magnetic order is undecided, since a rougher run with opposed spins, which are slight within the atomic spheres, ended near or below parallel spins and wasn't followed up.", "In r²SCAN+rVV10, a gap as narrow as this crystal's is often half the real one, or less."]}, "run_times": {"this_property": ["The learned potential PET-OMat, relaxations of a supercell with a vacancy (63 atoms, 1 defect position): 45 s on 16 vCPUs (AMD EPYC).", "r²SCAN+rVV10 relaxation in a fixed cell, 3 runs (9 k-points, spin-polarised): from 6.2 min (63 atoms, 6 steps) to 13 min (63 atoms, 8 steps) on 16 vCPUs, summing to 25 min.", "r²SCAN+rVV10 single point, 8 runs (spin-polarised): from 72 s (16 atoms, 72 k-points) to 8.6 min (63 atoms, 9 k-points) on 16 vCPUs (Intel Xeon), summing to 50 min.", "r²SCAN+rVV10 single point (16 atoms, 36 k-points, spin-polarised): 72 s on 4 vCPUs (Intel Xeon).", "Together these used 20 vCPU-hours.", "Its runs, timed or not, include those on the perfect crystal, but not any shared ones behind its element's energy."]}}